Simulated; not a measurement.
{"formula": "SrCaAu2", "space_group": "Amm2", "property": "electric field gradients and quadrupole couplings", "method": {"name": "r²SCAN", "program": "dft", "known_error": "These runs use's own PAW data, which differ from the ground state's."}, "notes": ["The gradients are for atoms at rest. Vzz is the tensor's principal value of largest size. A coupling is the size of eQVzz/h, for the isotope's tabulated quadrupole moment Q (Stone, IAEA, INDC(NDS)-0833, 2021). A site's number counts its element's sites in the structure's order.", "Spin–orbit coupling is left out, which can move the gradients at and beside Au. In our tests it moved some heavy elements' by next to nothing, and Bi's in Bi₂Se₃ by over half."], "caution": "Some of these results are doubtful; see the notes after them.", "structure": {"cell": {"a": 4.658, "b": 4.155, "c": 11.317}, "sites": [["Sr", "2a", 0, 0, 0], ["Ca", "2b", 0.5, 0, 0.2782], ["Au", "2a", 0, 0, 0.721], ["Au", "2b", 0.5, 0, 0.5652]], "relaxed_in": "r²SCAN", "starting_structure": "a calculated one from the Alexandria database"}, "values": {"sites": {"Sr": {"Vzz_1e21_V_per_m2": -0.76, "asymmetry": 0.53, "isotope": "87Sr", "quadrupole_coupling_size_MHz": 5.61, "highest_NQR_line_MHz": 0.913}, "Ca": {"Vzz_1e21_V_per_m2": 0.69, "asymmetry": 0.64, "isotope": "43Ca", "quadrupole_coupling_size_MHz": 0.677, "highest_NQR_line_MHz": 0.139}, "Au1": {"Vzz_1e21_V_per_m2": -14.7, "asymmetry": 0.18, "Vzz_axis": "along a", "isotope": "197Au", "quadrupole_coupling_size_MHz": 194, "highest_NQR_line_MHz": 97.6}, "Au2": {"Vzz_1e21_V_per_m2": 18.4, "asymmetry": 0.25, "Vzz_axis": "along b", "isotope": "197Au", "quadrupole_coupling_size_MHz": 243, "highest_NQR_line_MHz": 123}}}, "ground_state": {"method": "r²SCAN", "program": "dft", "energy_above_hull_meV_per_atom": 18, "magnetic_order": "none"}, "notes_on_the_results": {"notes": ["By Löwdin's projections in the DFT code, Au1's d orbitals hold 9.72 electrons, and dxy + dx²−y² − (dxz + dyz)/2 − dz² is 0.00, with z along the axis of Vzz; Au2's d orbitals hold 9.71 electrons, and dxy + dx²−y² − (dxz + dyz)/2 − dz² is −0.01, with z along the axis of Vzz. These counts move charge from anions to cations, so they compare only between sites with like neighbours, and to about 0.03 electron. A positive imbalance makes Vzz more positive, but uneven p orbitals, which aren't counted, often outweigh it.", "The gradient at Au1 and Au2 is less sure than the known error says. Those of linear gold(I) were 11 to 38% too small, and those of square-planar gold(III) up to 1.9 mm/s off, most of all where the measured one is near zero.", "At Sr and Ca, a coarser mesh of k-points may change the gradient by up to a quarter, or by 0.04 × 10²¹ V/m² where it is small."]}, "run_times": {"this_property": ["r²SCAN single point with electric field gradients (4 atoms, 9,438 k-points): 3.6 min on 4 vCPUs (Intel Xeon).", "r²SCAN single point with electric field gradients on a coarser k-mesh as a check (4 atoms, 3,520 k-points): 2.6 min on 4 vCPUs (Intel Xeon).", "r²SCAN single point (4 atoms, 1,944 k-points): 64 s on 4 vCPUs (AMD EPYC).", "Together these used 29 vCPU-minutes."]}}